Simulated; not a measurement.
{"formula": "BaCu3V2O8(OH)2", "space_group": "C2/m", "property": "electronic permittivity and Born charges", "method": {"name": "HSE06 perturbation theory, with the ions held, on the structure from r²SCAN, in its magnetic order and averaged over that order's domains", "program": "dft", "known_error": "In our tests of HSE06 on 15 magnetic insulators, beside four in which it gave no value or didn't finish, the electronic permittivity was typically 6% from the measured one, and no crystal's mean error was much over 10%, except in two compounds of Eu, whose values were 20 and 51% too high, but no tested crystal was molecular or hydrogen-bonded."}, "notes": ["The indices and the reflectance, at normal incidence, hold well below the gap and above the vibrations, and the polarisability is by Clausius and Mossotti's relation. A single permittivity is a mean over directions, and the single index and the reflectance follow from the mean electronic permittivity. The principal indices are listed lowest first, and the birefringence is their spread.", "Tensors have x along a and y in the plane of a and b, and a Born tensor is that of the atom at its site's listed position, with a row for each direction of the field. An element's sites are numbered in the structure's order.", "The remaining notes are on the crystal's structure and ground state.", "r²SCAN can choose the wrong magnetic order, or give one to a crystal that really has none."], "caution": "Some of these results are doubtful; see the notes after them.", "structure": {"cell": {"a": 10.162, "b": 5.954, "c": 7.878, "beta": 118.54}, "sites": [["Ba", "2a", 0, 0, 0], ["Cu", "2c", 0, 0, 0.5], ["Cu", "4f", 0.25, 0.25, 0.5], ["V", "4i", 0.4212, 0, 0.2308], ["O", "4i", 0.2108, 0, 0.623], ["O", "4i", 0.2845, 0, 0.2949], ["O", "4i", 0.3402, 0, 0.9891], ["O", "8j", 0.0299, 0.255, 0.3184], ["H", "4i", 0.2631, 0, 0.7695]], "relaxed_in": "r²SCAN", "starting_structure": "a measured one from the Crystallography Open Database"}, "values": {"electronic_permittivity": 3.88, "refractive_index": 1.97, "principal_refractive_indices": [1.947, 1.953, 2.007], "birefringence": 0.06, "reflectance_below_the_gap": 0.107, "electronic_polarisability_Å3_per_formula_unit": 24.5, "electronic_permittivity_tensor": [[3.96, 0, 0.1], [0, 3.79, 0], [0.1, 0, 3.89]], "born_charges_e": [{"site": "Ba", "mean": 2.84, "tensor": [[2.88, 0, 0.3], [0, 2.75, 0], [0.02, 0, 2.88]]}, {"site": "Cu1", "mean": 2.25, "tensor": [[2.18, 0, 0.3], [0, 2.65, 0], [-0.09, 0, 1.93]]}, {"site": "Cu2", "mean": 2.22, "tensor": [[2.61, -0.16, -0.1], [-0.24, 2.04, -0.61], [0.19, -0.11, 2.02]]}, {"site": "V", "mean": 3.88, "tensor": [[3.9, 0, 0.04], [0, 3.92, 0], [0.14, 0, 3.83]]}, {"site": "O1", "mean": -1.7, "tensor": [[-1.48, 0, 0.06], [0, -1.43, 0], [0.01, 0, -2.17]]}, {"site": "O2", "mean": -1.95, "tensor": [[-3.54, 0, 0.56], [0, -0.99, 0], [0.47, 0, -1.32]]}, {"site": "O3", "mean": -1.9, "tensor": [[-0.85, 0, 0.11], [0, -0.91, 0], [0.21, 0, -3.95]]}, {"site": "O4", "mean": -2.04, "tensor": [[-1.72, 0.98, -0.46], [0.92, -2.79, 0.75], [-0.47, 0.73, -1.61]]}, {"site": "H", "mean": 0.98, "tensor": [[0.28, 0, -0.04], [0, 0.26, 0], [-0.05, 0, 2.4]]}]}, "measured": ["Measured on BaCu3(VO4)2(OH)2 (vesignieite, C2/c): refractive index 2.053 (at 589 nm, least principal value).", "Measured on BaCu3(VO4)2(OH)2 (vesignieite, C2/c): refractive index 2.129 (at 589 nm, middle principal value).", "Measured on Cu3Ba(VO4)2(OH)2 (vesignieite): refractive index 2.07 (single crystal, at 589 nm, middle principal value)."], "ground_state": {"method": "r²SCAN", "program": "dft", "energy_above_hull_meV_per_atom": 0, "magnetic_order": "antiferromagnetic"}, "notes_on_the_results": {"notes": ["Where the gap without exact exchange is narrow or closed, as it is here, HSE06's electronic permittivity can be far off.", "The structure's stability wasn't tested in HSE06. In r²SCAN a vibration at Γ is imaginary, at 31i cm⁻¹.", "The remaining notes are on the crystal's structure and ground state.", "In its magnetic order, a distortion shifts atoms by up to 0.07 Å, which is averaged out in the structure that is given.", "Without a U, the gap in r²SCAN of a compound with moments on an open d shell can be several times too narrow."]}, "run_times": {"this_property": ["HSE06 single point (36 atoms, 24 k-points, spin-polarised): 52 s on 16 vCPUs (AMD EPYC).", "HSE06 DFPT permittivity and Born charges with their ground state (36 atoms, 24 k-points, further k-points of its own for the field's response, spin-polarised): 15 min on 32 vCPUs (Intel Xeon).", "Together these used 8.3 vCPU-hours."]}}